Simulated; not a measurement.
{"formula": "LuN", "space_group": "Fm-3m", "property": "relaxed structure and ground state", "method": {"name": "BLYP", "program": "dft", "in_general": "The crystal is relaxed with density functional theory in a plane-wave PAW code, using BLYP, a GGA functional, with spin. DFT starts from a learned potential's guess (PET-MAD or PET-OMat) where that lies near the starting structure, and from the starting structure too where the guess goes far. A few collinear magnetic orders are tried wherever a moment survives, and the relaxation keeps the starting symmetry unless such an order lowers it. All this is at 0 K, for perfectly ordered crystals, without zero-point energy, spin–orbit coupling, a Hubbard U or long-range dispersion forces."}, "structure": {"cell": {"a": 4.815}, "sites": [["Lu", "4a", 0, 0, 0], ["N", "4b", 0.5, 0.5, 0.5]], "relaxed_in": "BLYP", "starting_structure": "a measured one from the Crystallography Open Database", "before_relaxation": {"space_group": "Fm-3m", "cell": {"a": 4.766}, "sites": [["Lu", "4a", 0, 0, 0], ["N", "4b", 0.5, 0.5, 0.5]]}}, "values": {"volume_Å3_per_atom": 13.95, "density_g_per_cm3": 11.25, "formation_energy_eV_per_atom": -1.758, "band_gap_eV": 0.15, "least_direct_gap_eV": 0.8, "magnetic_order": "none"}, "measured": ["Measured at an unlisted temperature: a = 4.766 Å (Wyckoff, Crystal Structures, volume 1, 1963; COD 9008670). The relaxed volume is 3.1% larger."], "notes_on_the_results": {"notes": ["Relaxed LuN: space group Fm-3m, 2 atoms in the primitive cell, 13.95 Å³ per atom, 11.25 g/cm³", "Neighbours: Lu has 6 N at 2.41 Å and 12 Lu at 3.40 Å [LuN₆ octahedron]. N has 6 Lu at 2.41 Å.", "Formation energy: −1.758 eV per atom, from hcp Lu (space group P6_3/mmc) and N₂ molecules.", "Magnetism: no moments survive from a start with parallel spins.", "Band gap (BLYP): 0.15 eV, indirect, from Γ to X. The least direct gap is 0.80 eV, at X."]}, "run_times": {"this_calculation": ["BLYP single point, 5 runs (2 atoms): from 3 s (11×11×11 k-mesh) to 5 s (3,456 k-points) on 4 vCPUs (Intel Xeon), summing to 20 s.", "BLYP relaxation (2 atoms, 15×15×15 k-mesh, 4 steps): 6 s on 4 vCPUs (Intel Xeon).", "BLYP single point with band energies, 2 runs (2 atoms, 9×9×9 k-mesh): 3 s (bands at 146 k-points) and 3 s (bands at 5 k-points) on 4 vCPUs (Intel Xeon).", "Together these used 2.1 vCPU-minutes."]}}